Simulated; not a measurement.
{"formula": "La2Al3Ge", "space_group": "Pmm2", "property": "relaxed structure and formation energy", "method": {"name": "r²SCAN", "program": "dft", "known_error": "On alloys and other crystals with few anions or none in our tests, it missed measured formation enthalpies by 0.05 eV per atom and volumes by 1.5% on average. Its competing phases and elements may have used any of our builds. Put on one zero, their energies agreed within 0.13 meV per atom in nine of ten, but about one magnetic run in fifty ended in another state."}, "notes": ["A learned potential took the relaxation's first steps, and DFT finished it. No distortion of lower symmetry was looked for, except any that an order of spins or orbitals brings, so the crystal may be unstable against one.", "The hull is built from a list of measured and predicted phases of these elements, in the same method. Most of those were relaxed by a learned potential and then loosely by DFT, which in a few left the potential's cell as it was.", "The states at the Fermi level are averaged over about 0.1 eV.", "A label such as La1 counts that element's sites, in the structure's order.", "The formation energy is relative to double hcp La, fcc Al and diamond Ge."], "caution": "Some of these results are doubtful; see the notes after them.", "structure": {"cell": {"a": 4.371, "b": 4.468, "c": 7.57}, "sites": [["La", "1a", 0, 0, 0], ["La", "1c", 0.5, 0, 0.4888], ["Al", "1b", 0, 0.5, 0.3279], ["Al", "1b", 0, 0.5, 0.6637], ["Al", "1d", 0.5, 0.5, 0.8292], ["Ge", "1d", 0.5, 0.5, 0.1592]], "relaxed_in": "r²SCAN", "before_relaxation": {"source": "a calculated one from the Alexandria database", "space_group": "Pmm2", "cell": {"a": 4.387, "b": 4.419, "c": 7.594}, "sites": [["La", "1a", 0, 0, 0], ["La", "1c", 0.5, 0, 0.4884], ["Al", "1b", 0, 0.5, 0.3285], ["Al", "1b", 0, 0.5, 0.6637], ["Al", "1d", 0.5, 0.5, 0.8281], ["Ge", "1d", 0.5, 0.5, 0.1589]]}}, "values": {"formation_energy_eV_per_atom": -0.67, "energy_above_hull_meV_per_atom": 2, "cohesive_energy_eV_per_atom": 4.42, "band_gap_eV": 0.0, "states_at_fermi_level_per_eV_per_atom": 0.38, "unenhanced_sommerfeld_coefficient_mJ_per_K2_per_mol_of_atoms": 0.9, "density_g_per_cm3": 4.85, "volume_Å3_per_atom": 24.64, "magnetic_order": "none", "dimensions_of_bonding": 3, "is_polar": true, "nearest_neighbours_Å": {"Al–Ge": 2.5, "Al–Al": 2.52, "La–Al": 3.34, "La–Ge": 3.35}, "neighbours": {"La1": "8 Al (2 at 3.34, 4 at 3.38 and 2 at 3.39 Å) and 4 Ge at 3.35 Å", "La2": "2 Ge at 3.35 Å and 10 Al (4 at 3.35, 4 at 3.39 and 2 at 3.41 Å)", "Al1": "2 Ge at 2.53 Å, 1 Al at 2.54 Å and 6 La (2 at 3.34 and 4 at 3.35 Å)", "Al2": "3 Al (2 at 2.52 and 1 at 2.54 Å) and 6 La at 3.39 Å", "Al3": "1 Ge at 2.50 Å, 2 Al at 2.52 Å and 6 La (4 at 3.38 and 2 at 3.41 Å)", "Ge": "3 Al (1 at 2.50 and 2 at 2.53 Å) and 6 La at 3.35 Å"}, "lowest_mixture_of_other_formulas": [{"formula": "LaAl2", "space_group": "Fd-3m", "share_of_atoms": 0.5, "formation_energy_eV_per_atom": -0.541, "structure_is_from": "the Materials Project"}, {"formula": "LaAlGe", "space_group": "I4_1md", "share_of_atoms": 0.5, "formation_energy_eV_per_atom": -0.803, "structure_is_from": "the Materials Project"}], "energy_above_that_mixture_meV_per_atom": 2}, "notes_on_the_results": {"notes": ["Learned potentials relaxed some other structures of this formula and put them higher, and DFT didn't calculate them, so one may still be lower. The nearest is in space group P-6m2, and is estimated to lie about 20 meV per atom higher.", "The relaxed crystal is itself among the listed phases, one built by analogy with a form of Pr₂Al₃Ge.", "No lower state came from starting with parallel or opposed spins."]}, "run_times": {"relaxation_and_ground_state": ["The learned potential PET-MAD, first guess at the structure, which DFT may not use (6 atoms): 10 s on 4 vCPUs (AMD EPYC).", "r²SCAN single point, 11 runs: from 9 s (6 atoms, 216 k-points, light settings) to 24 s (12 atoms, 112 k-points, spin-polarised, light settings) on 4 vCPUs (AMD EPYC), summing to 3.1 min.", "r²SCAN single point (12 atoms, 108 k-points, spin-polarised, light settings): 10 s on 16 vCPUs (AMD EPYC).", "r²SCAN relaxation (6 atoms, 280 k-points, 5 steps): 17 s on 4 vCPUs (AMD EPYC).", "r²SCAN single point with band energies (6 atoms, 294 k-points, bands at 282 k-points): 8 s on 16 vCPUs (AMD EPYC).", "Together these used 19 vCPU-minutes."]}}